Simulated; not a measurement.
{"material": "amorphous SiO₂/largely crystalline HfO₂ with an oxide layer of 75% P and 25% Ti", "family": "dipole layers between amorphous silica and largely crystalline hafnia", "design": {"dopant": "P", "codopant": "Ti", "share": 25}, "added_cations_1e14_per_cm2": {"P": 5.44, "Ti": 1.81}, "method": "Learned potentials made this structure. NEP89 quenched the two films, and PET-MAD relaxed them, and then, with every mass set to 25 u, melted the middle of the stack at 5000 K, held it at 3200 K for 4.5 ps, cooled it to 1400 K in 9 ps and then to 100 K, and relaxed it. r²SCAN at 500 eV (PAW, Γ point, dipole correction) then relaxed it for up to 12 steps, towards 0.12 eV/Å. Atoms tagged 0 stayed where the potentials put them, and those tagged 2 moved as one body. The undoped stacks' and crystalline oxides' values were calculated beforehand in the DFT code, with the same PAW files. A threshold shift is the vacuum step of a blank, which is the same stack with a layer of HfO₂, less this stack's. Each film's order is measured by the strongest Bragg peak of its outermost 12 cations, which is 1 in a perfect crystal. With only that many atoms, even a glass has a sizeable peak by chance. They are mostly atoms that are held during the melt, so either film can be less ordered nearer the layer. A cell counts only if a chain of bonds to oxygen joins the silica to the hafnia. By our own rule, a bond is within 1.25 times the sum of two covalent radii, or 3.1 Å for Ag, Cd, Hg, Tl, Pb, Bi and Po. This test wasn't applied to the blank's cells, or to those of the check against measurements. In trials with P alone, no chain of bonds joined the silica to the hafnia in 3 of 16 cells. The shift of such a cell is that of two separate faces with the oxide between them, and not of a bonded gate stack.", "check_against_measurements": "This method missed its check: for six elements, differences between mean shifts were 0.32 V off, where 0.25 was allowed and predicting no change gives 0.44. That supports a large change's direction, and not its size. The other quantities are unchecked. No measured shift was compared for P. Measured with Ti alone, in other stacks: about +0.25 V for 1 nm of its oxide (Maeng et al., Applied Physics Letters 96, 082905, 2010).", "limits": "There is no silicon channel, gate metal or fixed charge, and the layer was put at the interface by hand. The potentials have no explicit long-range electrostatics. PET-MAD's energies favour large dipoles more than r²SCAN's do, so it probably exaggerates differences between layers. The slab's free faces can set its gap. The melt's height is fixed by an assumed volume for each oxide, which the added thickness mostly repeats.", "zero_of_the_shifts": "The blank only adds HfO₂ to HfO₂, which should shift nothing, yet its vacuum step lies 0.26 ± 0.05 V from that of the stack with no layer, for an unknown cause. So the zero of these shifts is unsure by about that much, and those from the blank were mostly more negative than the measured ones.", "threshold_shift_of_all_cells_V": {"mean": -0.419, "standard_error": 0.09, "cells": 112, "mean_from_the_stack_with_no_layer": -0.178}, "r2SCAN": {"vacuum_step_hafnia_less_silica_eV": -1.789, "slab_gap_eV": 3.113, "highest_filled_state_shares": {"Si": 0.01, "O": 0.94, "Hf": 0.01, "Ti": 0.0, "P": 0.05}, "lowest_empty_state_shares": {"Si": 0.01, "O": 0.18, "Hf": 0.0, "Ti": 0.8, "P": 0.01}, "threshold_shift_V": -0.353, "largest_force_left_eV_per_angstrom": 0.07, "dopants": {"P": {"effective_coordination_number": 3.89, "oxygen_bond_angstrom": 1.534, "share_of_its_oxygens_on_Si": 0.17, "share_of_its_oxygens_on_Hf": 0.52}, "Ti": {"effective_coordination_number": 4.48, "oxygen_bond_angstrom": 1.868, "share_of_its_oxygens_on_Si": 0.44, "share_of_its_oxygens_on_Hf": 0.0}}, "strongest_Bragg_peak_of_the_outermost": {"Hf": 1.0, "Si": 0.72}, "fewest_bonds_to_cut_to_part_the_films": 5, "Si_O_Si_bridges": 44, "oxygens_on_one_Si": 8, "O_O_bonds": 0}, "structure_from_the_learned_potentials": {"cell_angstrom": [10.5, 10.5, 30.0], "elements": "Si Si O O O Si O Si Si O O Si O O Si O O O O O O Si O O Si Si Si Si O O O Si O O O O Si O Si O O O O O Si O O O Si O O Si O Si O O Si O O O Si O Si O O O O O Si O Si O Hf O Hf O O O O O O O O O Hf Hf Hf Hf O O O O O O O Hf Hf Hf O O O O O Hf Hf O O O O Hf O Hf O O O Hf O Hf Hf O Hf O O Hf O O O O Hf Hf Hf O Hf O O O O O Hf O Hf O O O Ti O O P O O O Ti O O O O O O O O P P O O P O P O O O P", "tags": "110100111011100001001011010000100110001000000011011111000101111100111011111111111121212121222112112221222221222212122122121212212121112121111222111111111111111111111111111", "positions_angstrom": [[8.473, 2.414, 14.302], [5.781, 7.544, 9.558], [6.332, 1.3, 5.202], [3.327, 7.116, 12.43], [5.314, 8.679, 8.41], [4.929, 1.329, 6.056], [5.568, 3.821, 16.501], [8.455, 4.213, 10.517], [0.445, 9.003, 12.135], [9.841, 3.925, 6.929], [7.374, 4.931, 11.499], [8.779, 1.242, 11.506], [1.114, 3.317, 11.4], [1.359, 10.039, 5.449], [8.41, 9.022, 7.396], [3.289, 8.158, 5.629], [5.456, 6.79, 6.425], [9.87, 5.03, 10.561], [3.045, 9.826, 7.642], [9.927, 9.384, 6.967], [4.516, 6.599, 9.994], [8.284, 3.799, 7.391], [2.295, 1.329, 10.313], [0.29, 9.869, 15.861], [10.483, 0.13, 6.094], [3.975, 0.708, 14.172], [7.74, 1.018, 5.976], [6.879, 6.454, 7.12], [4.402, 2.863, 6.136], [0.426, 1.409, 6.964], [10.26, 1.074, 10.833], [3.821, 6.833, 6.408], [3.861, 0.31, 5.366], [7.056, 2.322, 15.057], [1.201, 5.628, 12.338], [8.003, 7.577, 6.791], [0.567, 2.962, 7.355], [3.082, 6.84, 7.886], [0.91, 2.121, 10.341], [7.867, 2.301, 6.963], [8.279, 9.181, 8.988], [9.19, 0.723, 5.223], [6.716, 6.516, 8.739], [3.444, 5.372, 5.782], [4.472, 10.071, 8.415], [1.948, 3.514, 6.781], [5.97, 4.352, 13.84], [4.148, 10.217, 10.037], [2.856, 9.693, 6.012], [3.646, 7.28, 16.611], [8.377, 2.702, 11.053], [3.409, 5.807, 9.089], [6.764, 8.138, 10.742], [5.714, 3.213, 15.003], [8.104, 3.951, 8.983], [0.556, 2.949, 8.974], [3.469, 4.04, 6.731], [1.75, 9.472, 11.262], [7.447, 10.14, 6.758], [4.488, 2.227, 14.509], [7.334, 4.9, 13.132], [3.535, 0.475, 12.605], [0.942, 4.863, 10.96], [8.558, 3.929, 13.684], [3.98, 4.497, 8.236], [5.157, 0.792, 7.59], [2.057, 5.388, 9.891], [7.851, 0.004, 11.087], [2.955, 0.072, 11.106], [7.414, 4.981, 6.695], [8.164, 9.003, 10.575], [9.611, 8.542, 11.246], [7.69, 6.712, 20.681], [9.456, 5.481, 20.653], [7.58, 1.452, 20.564], [2.856, 0.264, 15.26], [9.448, 0.246, 20.893], [7.221, 2.774, 18.98], [7.591, 8.122, 19.3], [0.168, 7.692, 18.999], [7.131, 5.238, 19.355], [8.878, 8.396, 14.301], [2.338, 9.568, 24.789], [5.801, 7.522, 21.153], [2.336, 2.884, 23.264], [2.788, 4.006, 19.526], [5.836, 8.133, 23.269], [9.42, 9.415, 19.346], [4.086, 6.729, 22.783], [5.879, 2.48, 21.233], [9.338, 9.564, 24.794], [7.586, 9.251, 22.977], [2.336, 1.508, 24.736], [9.368, 8.009, 21.14], [4.241, 2.527, 19.11], [4.088, 0.218, 24.361], [2.221, 5.719, 16.392], [8.843, 4.114, 19.213], [2.337, 6.758, 24.739], [0.587, 9.251, 22.974], [0.59, 6.73, 22.782], [7.834, 0.154, 18.888], [0.586, 4.001, 22.971], [5.837, 2.885, 23.264], [7.588, 0.217, 24.362], [2.334, 4.316, 24.79], [7.585, 6.731, 22.783], [4.556, 5.097, 19.835], [4.085, 1.48, 22.78], [7.587, 5.468, 24.362], [0.589, 1.479, 22.778], [9.337, 2.884, 23.263], [2.142, 5.396, 20.792], [5.838, 4.312, 24.793], [5.648, 0.052, 20.269], [4.086, 5.468, 24.364], [7.588, 1.48, 22.779], [6.245, 9.421, 18.768], [0.588, 5.467, 24.361], [9.337, 6.755, 24.736], [0.745, 1.231, 20.48], [4.087, 4.002, 22.976], [2.29, 7.939, 21.193], [9.337, 8.134, 23.268], [3.186, 4.493, 17.631], [4.09, 9.254, 22.972], [9.337, 1.504, 24.732], [2.378, 2.683, 21.095], [2.338, 8.134, 23.266], [4.108, 1.29, 20.734], [0.588, 0.218, 24.36], [9.472, 2.922, 17.598], [3.928, 6.843, 20.634], [0.406, 0.159, 18.76], [5.836, 9.562, 24.798], [5.714, 9.676, 16.828], [9.338, 4.314, 24.791], [2.431, 0.232, 20.577], [5.646, 3.921, 18.48], [9.176, 2.781, 20.806], [0.647, 6.717, 20.735], [5.838, 1.502, 24.731], [7.588, 4.002, 22.974], [5.834, 6.753, 24.739], [9.482, 10.309, 14.649], [2.546, 6.898, 18.76], [1.291, 1.844, 16.857], [7.899, 7.307, 14.72], [0.993, 7.846, 13.167], [5.301, 10.215, 14.415], [9.494, 5.762, 18.031], [1.661, 0.044, 16.671], [0.679, 6.982, 16.646], [2.254, 6.031, 14.456], [7.53, 6.497, 13.425], [2.658, 9.303, 17.74], [8.173, 6.378, 15.82], [10.492, 10.181, 13.14], [9.625, 1.67, 15.143], [0.94, 3.148, 18.922], [3.312, 7.944, 17.934], [10.019, 7.135, 17.628], [0.815, 4.22, 16.527], [4.538, 8.144, 18.905], [2.082, 6.699, 13.065], [8.467, 1.28, 13.102], [0.47, 3.018, 17.377], [7.647, 10.308, 15.406], [6.484, 8.118, 15.004], [9.161, 8.352, 17.355], [6.315, 9.62, 15.415]]}, "structure_after_r2SCAN": {"cell_angstrom": [10.5, 10.5, 30.0], "elements": "Si Si O O O Si O Si Si O O Si O O Si O O O O O O Si O O Si Si Si Si O O O Si O O O O Si O Si O O O O O Si O O O Si O O Si O Si O O Si O O O Si O Si O O O O O Si O Si O Hf O Hf O O O O O O O O O Hf Hf Hf Hf O O O O O O O Hf Hf Hf O O O O O Hf Hf O O O O Hf O Hf O O O Hf O Hf Hf O Hf O O Hf O O O O Hf Hf Hf O Hf O O O O O Hf O Hf O O O Ti O O P O O O Ti O O O O O O O O P P O O P O P O O O P", "tags": "110100111011100001001011010000100110001000000011011111000101111100111011111111111121212121222112112221222221222212122122121212212121112121111222111111111111111111111111111", "positions_angstrom": [[8.407, 2.685, 14.235], [5.786, 7.553, 9.558], [6.332, 1.3, 5.202], [3.243, 7.349, 12.262], [5.314, 8.679, 8.41], [4.929, 1.329, 6.056], [5.428, 4.195, 16.349], [8.446, 4.328, 10.487], [0.402, 9.192, 12.117], [9.841, 3.925, 6.929], [7.391, 5.156, 11.407], [8.714, 1.376, 11.492], [1.095, 3.403, 11.425], [1.359, 10.039, 5.449], [8.41, 9.022, 7.396], [3.289, 8.158, 5.629], [5.456, 6.79, 6.425], [9.882, 5.103, 10.511], [3.045, 9.826, 7.642], [9.927, 9.384, 6.967], [4.534, 6.595, 9.993], [8.284, 3.799, 7.391], [2.277, 1.433, 10.254], [0.276, 10.252, 15.802], [10.483, 0.13, 6.094], [3.942, 1.065, 14.039], [7.74, 1.018, 5.976], [6.879, 6.454, 7.12], [4.402, 2.863, 6.136], [0.426, 1.409, 6.964], [10.198, 1.206, 10.837], [3.821, 6.833, 6.408], [3.861, 0.31, 5.366], [6.978, 2.657, 14.972], [1.166, 5.794, 12.29], [8.003, 7.577, 6.791], [0.567, 2.962, 7.355], [3.082, 6.84, 7.886], [0.89, 2.205, 10.361], [7.867, 2.301, 6.963], [8.279, 9.181, 8.988], [9.19, 0.723, 5.223], [6.716, 6.516, 8.739], [3.444, 5.372, 5.782], [4.472, 10.071, 8.415], [1.948, 3.514, 6.781], [5.953, 4.704, 13.723], [4.132, 10.276, 10.021], [2.856, 9.693, 6.012], [3.468, 7.863, 16.43], [8.299, 2.853, 11.106], [3.426, 5.813, 9.084], [6.742, 8.208, 10.734], [5.65, 3.571, 14.872], [8.104, 3.951, 8.983], [0.556, 2.949, 8.974], [3.469, 4.04, 6.731], [1.71, 9.624, 11.239], [7.447, 10.14, 6.758], [4.452, 2.591, 14.311], [7.342, 5.192, 13.033], [3.489, 0.715, 12.517], [0.943, 4.943, 10.953], [8.532, 4.189, 13.597], [3.98, 4.497, 8.236], [5.157, 0.792, 7.59], [2.07, 5.407, 9.882], [7.806, 0.122, 11.058], [2.935, 0.192, 11.054], [7.414, 4.981, 6.695], [8.122, 9.104, 10.572], [9.571, 8.694, 11.262], [7.492, 7.21, 20.521], [9.254, 5.976, 20.514], [7.367, 1.958, 20.397], [2.823, 0.713, 15.157], [9.227, 0.74, 20.759], [7.038, 3.275, 18.826], [7.414, 8.615, 19.145], [0.007, 8.244, 18.842], [6.949, 5.741, 19.188], [8.846, 8.702, 14.224], [2.13, 10.079, 24.63], [5.605, 8.032, 20.991], [2.128, 3.395, 23.105], [2.608, 4.505, 19.387], [5.628, 8.644, 23.11], [9.242, 9.947, 19.192], [3.878, 7.241, 22.624], [5.672, 2.997, 21.07], [9.13, 10.075, 24.635], [7.378, 9.763, 22.818], [2.128, 2.019, 24.577], [9.17, 8.51, 20.983], [4.048, 3.022, 18.965], [3.88, 0.73, 24.202], [2.091, 6.222, 16.29], [8.671, 4.62, 19.052], [2.129, 7.269, 24.58], [0.379, 9.762, 22.814], [0.381, 7.242, 22.623], [7.64, 0.656, 18.723], [0.378, 4.512, 22.812], [5.628, 3.396, 23.105], [7.38, 0.728, 24.203], [2.126, 4.828, 24.631], [7.377, 7.243, 22.624], [4.366, 5.597, 19.703], [3.877, 1.992, 22.621], [7.379, 5.979, 24.203], [0.381, 1.991, 22.619], [9.129, 3.395, 23.104], [1.939, 5.916, 20.611], [5.63, 4.824, 24.634], [5.456, 0.556, 20.115], [3.878, 5.979, 24.206], [7.38, 1.991, 22.62], [6.08, 9.905, 18.626], [0.379, 5.978, 24.202], [9.129, 7.266, 24.578], [0.528, 1.756, 20.359], [3.879, 4.513, 22.817], [2.084, 8.441, 21.031], [9.129, 8.645, 23.109], [3.08, 5.005, 17.492], [3.882, 9.765, 22.813], [9.129, 2.015, 24.573], [2.181, 3.202, 20.943], [2.13, 8.645, 23.108], [3.907, 1.777, 20.582], [0.38, 0.73, 24.201], [9.304, 3.432, 17.415], [3.723, 7.348, 20.471], [0.208, 0.705, 18.654], [5.628, 10.073, 24.639], [5.615, 9.991, 16.661], [9.129, 4.826, 24.632], [2.214, 0.753, 20.462], [5.451, 4.411, 18.332], [8.989, 3.276, 20.647], [0.431, 7.22, 20.58], [5.63, 2.013, 24.572], [7.379, 4.513, 22.815], [5.626, 7.264, 24.58], [9.432, 10.605, 14.576], [2.374, 7.408, 18.566], [1.159, 2.359, 16.754], [7.834, 7.633, 14.602], [0.936, 8.017, 13.134], [5.266, 10.58, 14.272], [9.375, 6.278, 17.933], [1.603, 0.567, 16.528], [0.515, 7.472, 16.491], [2.297, 6.284, 14.357], [7.559, 6.794, 13.306], [2.544, 9.865, 17.673], [8.04, 6.737, 15.742], [10.484, 10.4, 13.105], [9.573, 1.981, 15.08], [0.736, 3.72, 18.77], [3.157, 8.474, 17.778], [9.865, 7.651, 17.48], [0.671, 4.73, 16.375], [4.384, 8.617, 18.753], [2.043, 6.906, 12.959], [8.412, 1.455, 13.098], [0.306, 3.534, 17.222], [7.588, 10.631, 15.318], [6.42, 8.469, 14.787], [8.974, 8.836, 17.184], [6.255, 9.951, 15.268]]}, "notes_on_the_results": {"note": "This is one small cell. Its step scatters from cell to cell by 0.6 to 1.2 V, depending on the layer, so only the mean of many is a prediction. A state's shares are as the DFT code divides it among the atoms, and another division would give other shares. In 32 of the 112 cells in the mean, cutting 3 bonds or fewer would part the two films. The other 80 have a mean shift of −0.44 ± 0.11 V."}, "run_times": ["melt and quench of 2 cells with the learned potential PET-MAD, 64 runs (171 atoms): 2,286 to 6,537 s each on 4 vCPUs (AMD EPYC, Intel Xeon).", "r²SCAN relaxation, 127 runs (171 atoms): 95 to 1,172 s each on 16 vCPUs (AMD EPYC, Intel Xeon).", "HSE06 single point, 3 runs (171 atoms): 509 to 821 s each on 16 vCPUs (AMD EPYC, Intel Xeon)."]}